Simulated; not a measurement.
{"formula": "CsLiPdF6", "space_group": "P312", "property": "band gap", "method": {"name": "HSE06, without phonons or spin–orbit coupling, but for the values that name the coupling", "program": "dft", "known_error": "We have no test on such crystals, and in our tests on nine compounds of Pd, Pt or Ir without moments, none an oxide, fluoride or chloride, HSE06 missed the measured gap by 0.3 eV on average, either way."}, "notes": ["If this gap lies between the filled and the empty d levels of Pd, excitations within that shell can absorb light far below it.", "HSE06's band edges were sought on its k-mesh, at points where the ground state's bands lie at or near their edges, and where its own levels pointed to a narrower gap. So a place that symmetry doesn't fix is usually taken from those bands, and is only rough.", "Coordinates of k are in the reciprocal axes of the conventional cell."], "values": {"band_gap_eV": 4.55, "gap_type": "indirect", "valence_top_at": "M", "conduction_bottom_at": "near k = (0.34, 0.33, 0.07)", "least_direct_gap_eV": 4.61, "least_direct_gap_at": "near k = (0.54, −0.25, 0.1)", "band_gap_with_spin_orbit_eV": 4.49}, "structure": {"cell": {"a": 5.223, "c": 6.645}, "sites": [["Cs", "1a", 0, 0, 0], ["Li", "1d", "1/3", "2/3", 0.5], ["Pd", "1f", "2/3", "1/3", 0.5], ["F", "6l", 0.3745, 0.0193, 0.6626]], "relaxed_in": "r²SCAN", "starting_structure": "a calculated one from the Alexandria database"}, "ground_state": {"method": "r²SCAN", "program": "dft", "energy_above_hull_meV_per_atom": 31, "band_gap_eV": 2.77, "magnetic_order": "none"}, "notes_on_the_results": {"notes": ["The gap with spin–orbit coupling is HSE06's, less the 0.06 eV that the coupling takes from the gap in r²SCAN on this structure."]}, "run_times": {"this_property": ["HSE06 single point with band energies (9 atoms, 81 k-points, bands at 5 k-points): 17 s on 16 vCPUs (Intel Xeon).", "r²SCAN+SOC single point with band energies (9 atoms, 81 k-points, with a search for the band edges over many further k-points): 16 s on 16 vCPUs (Intel Xeon).", "Together these used 8.8 vCPU-minutes.", "Of these, the runs added for a study of the band edges with spin–orbit coupling (methods run: r²SCAN+SOC) used 4.3 vCPU-minutes.", "A calculation may also rest on runs that weren't added for it."]}}